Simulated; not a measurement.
{"formula": "CaPt3Sn2", "space_group": "P6/mmm", "property": "plasma frequency and Fermi velocity", "method": {"name": "r²SCAN", "program": "The DFT code and BoltzTraP2 26.3.1", "known_error": "In our tests on 28 metals, its plasma frequencies missed the measured ones by 13% in the median and were mostly too high, most of all in the magnets Fe and FeSn, at 1.7 and 2.6 times the measured."}, "notes": ["BoltzTraP2 interpolated the bands from 5952 irreducible k-points. The sums over the Fermi surface are at 300 K, without spin–orbit coupling. The plasma frequency is Drude's, unscreened. All electrons are taken to have one mean free path λ, which isn't calculated. Correlations that make electrons heavier are left out."], "structure": {"cell": {"a": 5.77, "c": 4.264}, "sites": [["Ca", "1a", 0, 0, 0], ["Pt", "3g", 0.5, 0, 0.5], ["Sn", "2c", "1/3", "2/3", 0]], "relaxed_in": "r²SCAN", "starting_structure": "a calculated one from the Alexandria database"}, "values": {"plasma_frequency_eV": 5.45, "rms_fermi_velocity_1e5_m_per_s": 5.94, "resistivity_times_mean_free_path_1e-16_ohm_m2": 12.5, "lowest_plasma_frequency_eV": 3.65, "highest_plasma_frequency_eV": 7.91, "resistivity_times_mean_free_path_along_best_axis_1e-16_ohm_m2": 6.9, "resistivity_times_mean_free_path_along_worst_axis_1e-16_ohm_m2": 21.0}, "ground_state": {"method": "r²SCAN", "program": "dft", "energy_above_hull_meV_per_atom": 169, "magnetic_order": "none"}, "notes_on_the_results": {"notes": ["The plasma frequency is 3.65 eV in the ab plane and 7.91 along c, with a root mean square of 5.45. On their own k-mesh, these sums have 0.66 states per eV and atom at the Fermi level.", "The resistivity times λ is 21.0 × 10⁻¹⁶ Ω m² in the ab plane and 6.90 along c, with a harmonic mean of 12.5."]}, "run_times": {"this_property": ["r²SCAN single point with band energies, 2 runs (6 atoms, 441 k-points): 13 s (bands at 171 k-points) and 14 s (bands at 60 k-points) on 4 vCPUs (Intel Xeon).", "r²SCAN single point with band energies, 13 runs (6 atoms, 441 k-points): from 10 s (bands at 360 k-points) to 20 s (bands at 1,488 k-points) on 16 vCPUs, summing to 2.9 min.", "BoltzTraP2, band interpolation and Boltzmann transport, 5 runs (6 atoms): from 11 s (5 bands, 171 irreducible k-points) to 46 s (5 bands, 2,244 irreducible k-points) on 4 vCPUs (Intel Xeon), summing to 95 s.", "BoltzTraP2, band interpolation and Boltzmann transport (6 atoms, 5 bands, 5,952 irreducible k-points): 3.6 min on 32 vCPUs (Intel Xeon).", "Together these used 2.8 vCPU-hours."]}}